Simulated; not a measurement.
{"material": "amorphous SiO₂/largely crystalline HfO₂ with an oxide layer of 50% Mg and 50% Zr", "family": "dipole layers between amorphous silica and largely crystalline hafnia", "design": {"dopant": "Zr", "codopant": "Mg", "share": 50}, "added_cations_1e14_per_cm2": {"Mg": 3.63, "Zr": 3.63}, "method": "Learned potentials made this structure. NEP89 quenched the two films, and PET-MAD relaxed them, and then, with every mass set to 25 u, melted the middle of the stack at 5000 K, held it at 3200 K for 4.5 ps, cooled it to 1400 K in 9 ps and then to 100 K, and relaxed it. r²SCAN at 500 eV (PAW, Γ point, dipole correction) then relaxed it for up to 12 steps, towards 0.12 eV/Å. Atoms tagged 0 stayed where the potentials put them, and those tagged 2 moved as one body. The undoped stacks' and crystalline oxides' values were calculated beforehand in the DFT code, with the same PAW files. A threshold shift is the vacuum step of a blank, which is the same stack with a layer of HfO₂, less this stack's.", "check_against_measurements": "This method missed its check: for six elements, differences between mean shifts were 0.32 V off, where 0.25 was allowed and predicting no change gives 0.44. That supports a large change's direction, and not its size. The other quantities are unchecked. No measured shift was compared for Zr.", "limits": "There is no silicon channel, gate metal or fixed charge, and the layer was put at the interface by hand. The potentials have no explicit long-range electrostatics. PET-MAD's energies favour large dipoles more than r²SCAN's do, so it probably exaggerates differences between layers. The slab's free faces can set its gap. The melt's height is fixed by an assumed volume for each oxide, which the added thickness mostly repeats.", "note": "This is one small glass. Its step scatters from glass to glass by 0.6 to 1.2 V, depending on the layer, so only the mean of many is a prediction. A state's shares are as the DFT code divides it among the atoms, and another division would give other shares.", "zero_of_the_shifts": "The blank only adds HfO₂ to HfO₂, which should shift nothing, yet its vacuum step lies 0.26 ± 0.05 V from that of the stack with no layer, for an unknown cause. So the zero of these shifts is unsure by about that much, and those from the blank were mostly more negative than the measured ones. This layer's mean shift is negative from the blank and positive from the stack with no layer, so the calculation doesn't show which way it moves a threshold.", "threshold_shift_of_all_cells_V": {"mean": -0.186, "standard_error": 0.068, "cells": 127, "mean_from_the_stack_with_no_layer": 0.075}, "r2SCAN": {"vacuum_step_hafnia_less_silica_eV": -0.765, "slab_gap_eV": 4.042, "highest_filled_state_shares": {"O": 0.96, "Si": 0.0, "Hf": 0.04, "Mg": 0.0, "Zr": 0.0}, "lowest_empty_state_shares": {"O": 0.53, "Si": 0.07, "Hf": 0.21, "Mg": 0.03, "Zr": 0.16}, "threshold_shift_V": -0.325, "largest_force_left_eV_per_angstrom": 0.224, "dopants": {"Mg": {"effective_coordination_number": 3.66, "oxygen_bond_angstrom": 2.009, "share_of_its_oxygens_on_Si": 0.47, "share_of_its_oxygens_on_Hf": 0.73}, "Zr": {"effective_coordination_number": 5.05, "oxygen_bond_angstrom": 2.062, "share_of_its_oxygens_on_Si": 0.35, "share_of_its_oxygens_on_Hf": 0.7}}, "Si_O_Si_bridges": 39, "oxygens_on_one_Si": 18, "O_O_bonds": 0}, "structure_from_the_learned_potentials": {"cell_angstrom": [10.5, 10.5, 29.0], "elements": "O O O Si O O Si Si O O O O O O Si O O Si Si O O O Si O O Si Si Si Si O O O Si Si O O O O O O O O O Si O Si O O O O O O Si Si Si O Si O Si O Si O O Si O Si Si O O O O O O O Hf Hf O O O Hf O O O Hf O Hf Hf O O O O Hf O Hf O O Hf O Hf O Hf O O Hf O Hf O O O O O O Hf O O O O Hf Hf Hf O O O O O Hf O Hf O O O Hf Hf Hf O O Hf O Hf O O O O O Mg Zr O O Zr Zr Mg O O Zr O O Mg O O O O O Mg O", "tags": "01010100010011000111100111110000001010000111001100110011100000001111001121211112211112222111111121111222212212222111221122211112121121122122112111111111111111111111", "positions_angstrom": [[1.491, 1.993, 8.958], [10.403, 5.128, 9.88], [9.067, 2.102, 5.452], [5.889, 7.822, 13.487], [9.126, 8.83, 7.61], [1.878, 6.444, 13.252], [10.117, 4.784, 8.334], [3.852, 3.66, 6.621], [1.049, 8.034, 7.676], [4.9, 8.573, 10.267], [8.272, 7.332, 5.609], [5.706, 0.946, 8.179], [7.353, 2.238, 9.821], [0.332, 10.129, 9.055], [5.2, 6.271, 7.236], [8.322, 10.027, 5.414], [3.523, 3.583, 8.181], [0.972, 0.734, 10.004], [0.934, 3.132, 16.824], [9.99, 3.033, 16.122], [6.608, 8.592, 12.213], [2.605, 4.09, 5.709], [10.39, 8.672, 8.612], [2.301, 0.084, 10.73], [10.075, 6.476, 12.051], [9.744, 0.642, 12.638], [5.936, 9.491, 11.042], [0.405, 5.773, 13.263], [1.323, 4.971, 6.083], [8.034, 4.657, 5.806], [4.728, 7.453, 6.23], [4.507, 6.543, 8.683], [7.152, 0.854, 8.93], [3.943, 8.838, 6.526], [2.489, 7.38, 10.088], [4.949, 4.838, 6.531], [10.291, 1.789, 13.692], [9.481, 3.463, 7.63], [6.614, 1.457, 5.733], [8.233, 0.871, 7.711], [0.058, 4.29, 5.344], [7.027, 10.112, 9.992], [2.862, 1.521, 12.814], [3.79, 7.874, 9.353], [1.112, 4.947, 7.711], [1.286, 8.006, 6.064], [10.35, 1.117, 11.131], [2.402, 3.98, 10.568], [4.82, 10.1, 6.099], [6.773, 6.34, 7.497], [7.981, 5.764, 10.367], [9.884, 7.735, 9.832], [9.26, 3.594, 6.012], [5.319, 1.043, 6.589], [2.833, 2.864, 9.467], [4.981, 0.144, 11.81], [3.54, 0.864, 11.462], [9.29, 6.03, 7.694], [9.034, 8.709, 5.985], [0.013, 8.662, 5.336], [8.076, 6.075, 6.613], [2.578, 8.879, 5.675], [1.52, 6.485, 5.586], [8.101, 0.973, 6.088], [0.12, 9.892, 13.192], [3.018, 7.498, 13.732], [9.444, 6.376, 10.592], [9.925, 5.69, 14.537], [3.565, 8.89, 8.104], [4.25, 2.17, 6.193], [3.906, 1.982, 10.321], [8.155, 0.438, 12.792], [6.951, 5.46, 22.958], [2.758, 7.026, 20.21], [4.239, 5.697, 23.058], [5.124, 8.931, 19.32], [8.351, 4.139, 12.604], [3.089, 10.201, 15.78], [8.207, 1.711, 17.986], [4.356, 1.794, 23.097], [8.263, 0.345, 23.1], [8.92, 7.947, 16.535], [9.248, 9.773, 18.606], [8.69, 7.714, 19.353], [6.146, 3.008, 17.32], [7.021, 7.387, 22.272], [1.457, 3.653, 21.489], [5.318, 7.41, 23.491], [0.037, 3.577, 23.077], [0.623, 10.415, 16.102], [3.306, 7.228, 15.301], [2.334, 0.533, 17.539], [9.626, 3.497, 19.1], [3.896, 5.637, 19.294], [8.443, 1.358, 20.747], [1.226, 0.019, 19.488], [9.614, 9.167, 22.893], [4.496, 7.19, 18.166], [4.268, 3.058, 16.468], [8.854, 5.853, 18.321], [9.793, 1.331, 19.219], [8.08, 8.145, 23.664], [8.366, 6.27, 21.127], [9.229, 5.197, 22.652], [5.746, 2.043, 21.664], [6.688, 0.631, 14.306], [2.77, 2.203, 22.016], [4.95, 5.484, 21.243], [4.659, 4.054, 14.778], [2.385, 5.109, 22.495], [3.034, 0.086, 23.257], [8.538, 9.1, 21.183], [6.441, 3.965, 21.51], [2.219, 2.476, 16.004], [3.444, 9.6, 20.873], [2.134, 4.462, 19.784], [10.312, 6.857, 23.138], [4.229, 9.024, 22.727], [6.402, 4.407, 14.05], [9.295, 9.78, 16.635], [4.686, 3.744, 23.572], [5.547, 0.104, 23.218], [8.074, 3.384, 22.556], [4.057, 1.418, 17.872], [0.282, 7.287, 19.599], [0.202, 5.238, 18.981], [6.844, 4.144, 19.632], [9.441, 1.889, 22.434], [0.906, 2.007, 18.032], [0.262, 0.439, 23.045], [3.914, 4.474, 17.744], [6.279, 0.968, 17.564], [6.883, 0.204, 21.592], [9.371, 3.515, 14.291], [3.124, 9.245, 18.141], [2.932, 7.437, 22.953], [1.743, 0.307, 21.524], [7.353, 2.558, 14.262], [1.349, 6.914, 21.746], [5.854, 8.858, 21.324], [0.416, 1.926, 20.945], [0.104, 5.188, 21.121], [0.891, 8.883, 21.86], [6.151, 0.232, 19.556], [8.389, 6.475, 15.457], [7.903, 3.88, 17.91], [6.773, 7.755, 19.35], [5.745, 4.137, 12.102], [1.678, 0.119, 14.257], [7.287, 3.923, 11.0], [2.347, 3.44, 12.505], [7.691, 0.196, 15.909], [0.682, 4.172, 13.109], [4.198, 8.603, 16.406], [7.772, 4.633, 15.735], [4.445, 7.229, 12.975], [1.939, 5.65, 9.755], [5.731, 9.477, 17.413], [2.565, 9.03, 13.488], [1.076, 4.665, 17.292], [6.776, 6.569, 14.07], [5.673, 9.01, 14.603], [1.848, 8.615, 19.483], [5.333, 1.294, 15.588]]}, "structure_after_r2SCAN": {"cell_angstrom": [10.5, 10.5, 29.0], "elements": "O O O Si O O Si Si O O O O O O Si O O Si Si O O O Si O O Si Si Si Si O O O Si Si O O O O O O O O O Si O Si O O O O O O Si Si Si O Si O Si O Si O O Si O Si Si O O O O O O O Hf Hf O O O Hf O O O Hf O Hf Hf O O O O Hf O Hf O O Hf O Hf O Hf O O Hf O Hf O O O O O O Hf O O O O Hf Hf Hf O O O O O Hf O Hf O O O Hf Hf Hf O O Hf O Hf O O O O O Mg Zr O O Zr Zr Mg O O Zr O O Mg O O O O O Mg O", "tags": "01010100010011000111100111110000001010000111001100110011100000001111001121211112211112222111111121111222212212222111221122211112121121122122112111111111111111111111", "positions_angstrom": [[1.491, 1.993, 8.958], [10.378, 5.117, 9.887], [9.067, 2.102, 5.452], [5.91, 7.74, 13.262], [9.126, 8.83, 7.61], [1.99, 6.277, 12.901], [10.117, 4.784, 8.334], [3.852, 3.66, 6.621], [1.049, 8.034, 7.676], [4.876, 8.635, 10.215], [8.272, 7.332, 5.609], [5.706, 0.946, 8.179], [7.372, 2.223, 9.794], [0.384, 10.131, 8.979], [5.2, 6.271, 7.236], [8.322, 10.027, 5.414], [3.523, 3.583, 8.181], [1.031, 0.704, 9.952], [1.046, 3.22, 16.406], [10.034, 3.11, 15.853], [6.697, 8.485, 12.025], [2.605, 4.09, 5.709], [10.39, 8.672, 8.612], [2.375, 0.057, 10.66], [10.092, 6.463, 11.997], [9.673, 0.542, 12.514], [6.003, 9.46, 10.942], [0.472, 5.713, 13.147], [1.323, 4.971, 6.083], [8.034, 4.657, 5.806], [4.728, 7.453, 6.23], [4.507, 6.543, 8.683], [7.152, 0.854, 8.93], [3.943, 8.838, 6.526], [2.494, 7.401, 10.112], [4.949, 4.838, 6.531], [10.116, 1.739, 13.529], [9.481, 3.463, 7.63], [6.614, 1.457, 5.733], [8.233, 0.871, 7.711], [0.058, 4.29, 5.344], [7.086, 10.059, 9.899], [2.948, 1.488, 12.723], [3.779, 7.867, 9.34], [1.112, 4.947, 7.711], [1.286, 8.006, 6.064], [10.407, 0.993, 11.084], [2.485, 3.926, 10.649], [4.82, 10.1, 6.099], [6.773, 6.34, 7.497], [7.967, 5.886, 10.222], [9.921, 7.772, 9.851], [9.26, 3.594, 6.012], [5.319, 1.043, 6.589], [2.848, 2.869, 9.478], [5.102, 0.156, 11.763], [3.619, 0.854, 11.369], [9.29, 6.03, 7.694], [9.034, 8.709, 5.985], [0.013, 8.662, 5.336], [8.076, 6.075, 6.613], [2.578, 8.879, 5.675], [1.52, 6.485, 5.586], [8.101, 0.973, 6.088], [-0.038, 9.807, 13.237], [3.041, 7.44, 13.383], [9.434, 6.408, 10.554], [10.064, 5.747, 14.453], [3.565, 8.89, 8.104], [4.25, 2.17, 6.193], [3.976, 1.943, 10.219], [8.089, 0.334, 12.48], [7.149, 5.535, 22.462], [2.877, 7.108, 19.674], [4.436, 5.772, 22.562], [5.251, 9.011, 18.881], [8.336, 4.295, 12.395], [3.127, 10.179, 15.385], [8.313, 1.741, 17.506], [4.553, 1.87, 22.602], [8.46, 0.421, 22.604], [8.906, 8.105, 16.355], [9.358, 9.934, 18.089], [8.823, 7.887, 18.645], [6.23, 3.04, 16.765], [7.218, 7.463, 21.776], [1.654, 3.728, 20.993], [5.515, 7.485, 22.995], [0.234, 3.653, 22.582], [0.722, 10.516, 15.838], [3.26, 7.224, 14.965], [2.417, 0.558, 17.153], [9.732, 3.57, 18.662], [4.032, 5.68, 18.826], [8.623, 1.444, 20.258], [1.337, 0.06, 19.004], [9.811, 9.243, 22.398], [4.654, 7.241, 17.686], [4.298, 3.073, 16.04], [8.966, 5.862, 17.634], [9.945, 1.43, 18.74], [8.277, 8.221, 23.169], [8.564, 6.345, 20.631], [9.427, 5.272, 22.156], [5.944, 2.119, 21.169], [6.552, 0.637, 13.863], [2.967, 2.279, 21.52], [5.147, 5.56, 20.748], [4.472, 3.96, 14.181], [2.582, 5.185, 21.999], [3.231, 0.162, 22.762], [8.736, 9.176, 20.687], [6.638, 4.041, 21.014], [2.257, 2.566, 15.488], [3.644, 9.694, 20.389], [2.311, 4.534, 19.281], [10.51, 6.932, 22.642], [4.426, 9.099, 22.232], [6.35, 4.423, 13.707], [9.334, 9.95, 16.127], [4.884, 3.82, 23.077], [5.744, 0.18, 22.722], [8.272, 3.46, 22.06], [4.11, 1.517, 17.46], [0.349, 7.358, 18.983], [0.274, 5.311, 18.489], [6.951, 4.179, 19.112], [9.638, 1.964, 21.939], [1.113, 2.138, 17.642], [0.459, 0.515, 22.549], [4.09, 4.581, 17.229], [6.351, 1.023, 17.118], [7.08, 0.28, 21.096], [9.336, 3.521, 14.025], [3.252, 9.297, 17.744], [3.13, 7.513, 22.458], [1.94, 0.383, 21.028], [7.219, 2.558, 13.775], [1.546, 6.99, 21.25], [6.051, 8.934, 20.829], [0.609, 2.004, 20.449], [0.312, 5.272, 20.612], [1.088, 8.959, 21.365], [6.274, 0.321, 19.084], [8.553, 6.394, 15.48], [8.014, 3.868, 17.422], [6.924, 7.84, 18.842], [5.743, 4.308, 11.767], [1.745, 0.06, 13.952], [7.321, 4.016, 10.769], [2.69, 3.561, 12.796], [7.66, 0.256, 15.445], [0.714, 4.103, 13.009], [4.272, 8.561, 16.037], [7.842, 4.551, 15.304], [4.49, 7.156, 12.679], [1.897, 5.648, 10.094], [5.782, 9.562, 16.971], [2.522, 8.943, 13.094], [1.233, 4.752, 16.843], [6.753, 6.519, 13.919], [5.628, 8.958, 14.311], [1.883, 8.644, 18.948], [5.27, 1.317, 15.166]]}, "run_times": ["melt and quench of 2 cells with the learned potential PET-MAD, 64 runs (164 atoms): 2,145 to 4,724 s each on 4 vCPUs (AMD EPYC, Intel Xeon).", "r²SCAN relaxation, 127 runs (164 atoms): 98 to 1,416 s each on 16 vCPUs (AMD EPYC, Intel Xeon).", "HSE06 single point, 4 runs (164 atoms): 370 to 740 s each on 16 vCPUs (AMD EPYC, Intel Xeon)."]}